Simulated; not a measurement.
{"formula": "Mg3BiN", "space_group": "Pm-3m", "property": "effective masses", "method": {"name": "r²SCAN without spin–orbit coupling or phonons, as the bare bands' conductivity masses, averaged over each edge's carriers at 300 K", "program": "The DFT code and BoltzTraP2 26.3.1", "known_error": "Without spin–orbit coupling, masses in compounds of Tl, Pb, Bi, Po or At can be far off, and in our tests on two lead chalcogenides were about four times the measured ones or more."}, "notes": ["The distance to the next band is the least at one k-point, among the states within 0.1 eV of the edge.", "Spin–orbit coupling on its heavy atoms can change the masses markedly.", "Spin–orbit coupling splits a degenerate valence top, and in our tests on nine cubic crystals made the holes' density-of-states mass 1.8 times lighter.", "The remaining notes are on the crystal's structure and ground state.", "Without spin–orbit coupling, the gap in r²SCAN of a compound of Pb, Bi or Po can be far wider than the real one, as it is in PbTe and Bi₂Te₃.", "With spin–orbit coupling a gap in r²SCAN is usually too narrow, so it needn't be nearer the real one than the gap without."], "structure": {"cell": {"a": 4.396}, "sites": [["Mg", "3c", 0, 0.5, 0.5], ["Bi", "1a", 0, 0, 0], ["N", "1b", 0.5, 0.5, 0.5]], "relaxed_in": "r²SCAN", "starting_structure": "a calculated one from the Open Quantum Materials Database"}, "values": {"electron_mass_mₑ": 0.23, "electron_density_of_states_mass_mₑ": 0.48, "effective_density_of_conduction_states_at_300_K_per_cm3": 8.4e+18, "conduction_bottom_at": "M", "distance_to_the_next_conduction_band_eV": 1.21, "hole_mass_mₑ": 0.36, "hole_density_of_states_mass_mₑ": 0.96, "effective_density_of_valence_states_at_300_K_per_cm3": 2.4e+19, "valence_top_at": "Γ", "distance_to_the_next_valence_band_eV": 0.0}, "ground_state": {"method": "r²SCAN", "program": "dft", "energy_above_hull_meV_per_atom": 0, "magnetic_order": "none"}, "notes_on_the_results": {"notes": ["Three bands meet at the valence top."]}, "run_times": {"this_property": ["r²SCAN single point with band energies, 6 runs (5 atoms, 108 k-points): from 4 s (bands at 40 k-points) to 10 s (bands at 320 k-points) on 4 vCPUs (AMD EPYC), summing to 42 s.", "BoltzTraP2, band interpolation and Boltzmann transport (5 atoms, 6 bands, 443 irreducible k-points): 25 s on 4 vCPUs (AMD EPYC).", "Together these used 4.5 vCPU-minutes."]}}